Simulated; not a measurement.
{"formula": "Ti9Fe2Ru18B8", "space_group": "P4/mbm", "property": "magnetic ground state among collinear orders", "method": {"name": "r²SCAN", "program": "dft", "known_error": "On metals of V to Ni other than oxides and halides in our tests, it told rightly whether a magnet has a net moment or is an antiferromagnet in 82 of 96, made strong magnets' net moments 14% too large on average, and gave moments to 13 of 22 that have no magnetic order. Its competing phases and elements may have used any of our builds. Put on one zero, their energies agreed within 0.13 meV per atom in nine of ten, but about one magnetic run in fifty ended in another state."}, "notes": ["The moments are spins alone, and a site's is that within a sphere whose radius is about 0.4 of its atom's shortest bond.", "A label such as Ti4 counts that element's sites, in the structure's order.", "r²SCAN puts the magnetic metals Cr, Fe and Co too low in energy beside many of their compounds, so one that has been made can seem unstable, most of all where that element is among its competing phases.", "Plain r²SCAN's moments in the antiferromagnetic metals that we tested were about right where the measured ones are large, but 1 to 2 μB too high where those are about 2 μB or less. Plain r²SCAN also gives moments, small or large, to many metals that have no magnetic order."], "caution": "Some of these results are doubtful; see the notes after them.", "values": {"magnetic_order": "antiferromagnetic", "kind_of_order_is_decided_in_this_method": true, "net_moment_μB_per_formula_unit": 0.0, "site_moments_μB": {"Ti4": [0.04, -0.04], "Fe": [3.14, -3.14]}, "list_of_orders": [{"order": "spins opposed in none of the Fe–Fe pairs at 2.37 Å, none at 2.98 Å and all at 11.25 Å", "energy_meV_per_magnetic_atom": -12.6}, {"order": "spins opposed in none of the Fe–Fe pairs at 2.37 Å, none at 2.98 Å and half at 11.25 Å", "energy_meV_per_magnetic_atom": -6.1}, {"order": "spins opposed in none of the Fe–Fe pairs at 2.37 Å, all at 2.98 Å and all at 11.25 Å", "energy_meV_per_magnetic_atom": -4.3}, {"order": "spins opposed in none of the Fe–Fe pairs at 2.37 Å, all at 2.98 Å and none at 11.25 Å", "energy_meV_per_magnetic_atom": -4.2}, {"order": "parallel spins", "energy_meV_per_magnetic_atom": 0}, {"order": "spins opposed in all of the Fe–Fe pairs at 2.37 Å, none at 2.98 Å and half at 11.25 Å", "energy_meV_per_magnetic_atom": 7.8}, {"order": "the ground state's order (spins opposed in all of the Fe–Fe pairs at 2.37 Å, all at 2.98 Å and half at 11.25 Å)", "energy_meV_per_magnetic_atom": 13.3}]}, "measured": ["Measured on Ti9Fe2Ru18B8 (phase not stated): saturation moment per atom 0.0324 μB (5 K, at 7 T)."], "structure": {"cell": {"a": 17.518, "c": 2.979}, "sites": [["Ti", "2a", 0, 0, 0], ["Ti", "4g", 0.1725, 0.6725, 0], ["Ti", "4g", 0.3026, 0.8026, 0], ["Ti", "8i", 0.0358, 0.8126, 0], ["Fe", "4g", 0.0512, 0.5512, 0], ["Ru", "4h", 0.4203, 0.9203, 0.5], ["Ru", "8j", 0.0521, 0.6708, 0.5], ["Ru", "8j", 0.0685, 0.0989, 0.5], ["Ru", "8j", 0.081, 0.2555, 0.5], ["Ru", "8j", 0.1685, 0.7899, 0.5], ["B", "8i", 0.0372, 0.3361, 0], ["B", "8i", 0.1205, 0.1703, 0]], "relaxed_in": "r²SCAN", "starting_structure": "a measured one from the Crystallography Open Database"}, "ground_state": {"method": "r²SCAN", "program": "dft", "energy_above_hull_meV_per_atom": 2}, "notes_on_the_results": {"notes": ["By their coarse meshes of k-points, the list's energies can be several meV off.", "Spins are opposed in all of the Fe–Fe pairs at 2.54 Å and in all at 2.98 Å.", "This is the lowest state found from ten collinear starts. The list's distances and energies, per Fe, are from rougher runs with fewer k-points, on the structure relaxed from parallel spins. With the two compared states relaxed and with the full k-points, this state lies 56 meV per Fe below parallel spins. The order that is lowest in the list has no final run to set against this one, so the pattern of the opposed spins is in doubt. The list leaves out further states, from −2.4 up.", "This order ends lower than in the list, after a relaxation that shifts atoms by up to 0.08 Å."]}}